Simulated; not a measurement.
{"material": "amorphous SiO₂/largely crystalline HfO₂ with an oxide layer of U, at 10.9×10¹⁴ cations/cm²", "family": "thinner and thicker dipole layers between amorphous silica and largely crystalline hafnia", "design": {"dopant": "U", "codopant": null, "share": 50, "cations": 12}, "added_cations_1e14_per_cm2": {"U": 10.88}, "method": "Learned potentials made this structure. NEP89 quenched the two films, and PET-MAD relaxed them, and then, with every mass set to 25 u, melted the middle of the stack at 5000 K, held it at 3200 K for 4.5 ps, cooled it to 1400 K in 9 ps and then to 100 K, and relaxed it. r²SCAN at 500 eV (PAW, Γ point, dipole correction) then relaxed it for up to 12 steps, towards 0.12 eV/Å. Atoms tagged 0 stayed where the potentials put them, and those tagged 2 moved as one body. The undoped stacks' and crystalline oxides' values were calculated beforehand in the DFT code, with the same PAW files. A threshold shift is the vacuum step of a blank, which is the same stack with a layer of HfO₂, less this stack's. The blank's layer has as many cations as this one. What HSE06 adds to the blank is taken from a blank with eight. No cell was tested for whether bonds still join the silica to the hafnia.", "check_against_measurements": "At this dose the method failed its check. With La, Al and Y, mean shifts from the blank were 0.37 V off, where predicting no shift gives 0.29, though the three came out in the measured order. From the stack with no layer, which wasn't the check's zero, they were 0.20 V off. The measured values were interpolated or scaled from other doses, and the other elements and quantities are unchecked at this one. No measured shift was compared for U.", "limits": "There is no silicon channel, gate metal or fixed charge, and the layer was put at the interface by hand. The potentials have no explicit long-range electrostatics. PET-MAD's energies favour large dipoles more than r²SCAN's do, so it probably exaggerates differences between layers. The slab's free faces can set its gap. The melt's height is fixed by an assumed volume for each oxide, which the added thickness mostly repeats.", "note": "This is one small glass. Its step scatters from glass to glass by 0.6 to 1.2 V, depending on the layer, so only the mean of many is a prediction. A state's shares are as the DFT code divides it among the atoms, and another division would give other shares.", "zero_of_the_shifts": "The blank only adds HfO₂ to HfO₂, which should shift nothing, yet its vacuum step lies 0.41 ± 0.05 V from that of the stack with no layer, for an unknown cause. So the zero of these shifts is unsure by about that much, and those from the blank were mostly more negative than the measured ones. This layer's mean shift is negative from the blank and positive from the stack with no layer, so the calculation doesn't show which way it moves a threshold.", "threshold_shift_of_all_cells_V": {"mean": -0.301, "standard_error": 0.068, "cells": 117, "mean_from_the_stack_with_no_layer": 0.096}, "r2SCAN": {"vacuum_step_hafnia_less_silica_eV": -0.97, "slab_gap_eV": 0.91, "highest_filled_state_shares": {"O": 0.96, "Si": 0.0, "Hf": 0.04, "U": 0.0}, "lowest_empty_state_shares": {"O": 0.09, "Si": 0.0, "Hf": 0.0, "U": 0.9}, "threshold_shift_V": -1.013, "largest_force_left_eV_per_angstrom": 0.109, "dopants": {"U": {"effective_coordination_number": 4.52, "oxygen_bond_angstrom": 2.02, "share_of_its_oxygens_on_Si": 0.23, "share_of_its_oxygens_on_Hf": 0.52}}, "Si_O_Si_bridges": 41, "oxygens_on_one_Si": 14, "O_O_bonds": 0}, "structure_from_the_learned_potentials": {"cell_angstrom": [10.5, 10.5, 33.0], "elements": "O Si O O O O O O O O O O O Si Si Si O O Si Si O O O O Si Si O Si Si O Si O Si O O O O Si O Si Si O O O Si O O O O O Si O O O O O O O Si O Si O Si O O Si Si Si Si O O O Hf O O Hf Hf O O O O O O O O O O O O Hf O O O Hf O Hf O O O O O O Hf O Hf O O Hf Hf Hf O O Hf O O O Hf Hf O O O O Hf O Hf Hf O Hf O Hf O Hf O O Hf Hf O O O Hf O O O Hf O O O O U O O U O O O O O U O O O U O U U O O O O O U U O O O O O O O U U O O U O O O O O O O U", "tags": "011001110001000011001101111100011001001110000010100101100001111000110011111211222221112122211112112122211122112122221122112121221122211222111212111111111111111111111111111111111111111111111111", "positions_angstrom": [[9.02, 7.674, 6.284], [8.694, 5.727, 16.897], [4.587, 6.482, 13.186], [6.569, 7.898, 8.894], [5.704, 0.952, 7.936], [3.451, 6.021, 10.843], [4.809, 0.66, 21.39], [2.65, 1.881, 9.426], [7.184, 9.766, 6.346], [5.627, 4.313, 5.718], [6.888, 3.154, 7.603], [0.805, 2.541, 11.201], [9.786, 10.264, 6.244], [10.114, 6.482, 6.622], [3.222, 9.884, 6.564], [6.782, 3.162, 5.975], [9.942, 6.746, 17.006], [7.306, 0.341, 19.676], [4.653, 4.762, 6.984], [9.652, 3.538, 6.259], [5.89, 6.305, 10.694], [0.895, 6.577, 10.67], [3.261, 10.345, 8.116], [5.678, 2.838, 9.947], [4.796, 5.786, 11.754], [2.171, 5.991, 9.854], [2.018, 10.06, 10.556], [1.158, 6.753, 12.249], [9.175, 4.836, 8.881], [6.327, 1.685, 5.484], [5.993, 0.391, 6.412], [7.144, 10.414, 10.2], [1.623, 9.618, 12.075], [0.166, 2.249, 6.117], [3.303, 5.57, 6.559], [9.484, 9.262, 15.076], [5.41, 5.811, 7.95], [2.508, 6.942, 6.976], [7.484, 7.594, 13.675], [5.098, 2.856, 11.467], [7.676, 8.945, 9.616], [2.224, 7.022, 8.569], [3.272, 8.268, 6.484], [9.987, 6.098, 8.214], [8.67, 9.215, 6.775], [1.891, 0.118, 5.943], [8.357, 8.258, 10.927], [4.352, 3.371, 7.82], [6.019, 1.65, 12.055], [10.084, 5.055, 5.812], [0.534, 0.724, 6.646], [9.626, 4.289, 10.323], [1.067, 7.062, 6.265], [10.488, 9.614, 12.176], [3.994, 9.749, 15.015], [8.748, 9.251, 8.396], [8.274, 3.358, 5.403], [9.363, 3.619, 7.842], [5.638, 2.512, 8.409], [0.896, 10.157, 17.768], [7.38, 0.891, 11.508], [1.57, 7.726, 18.302], [9.767, 3.079, 11.377], [4.597, 10.316, 5.844], [0.81, 0.624, 8.276], [6.348, 6.304, 9.15], [2.212, 2.983, 10.494], [2.446, 10.124, 14.868], [2.168, 0.381, 9.166], [7.698, 5.417, 9.145], [7.891, 10.443, 12.722], [2.005, 4.377, 9.647], [0.237, 8.534, 16.72], [7.376, 6.682, 17.027], [3.951, 6.928, 19.837], [1.897, 0.88, 27.164], [10.228, 7.687, 22.276], [0.16, 3.6, 23.932], [3.646, 7.278, 27.596], [3.646, 10.086, 27.537], [7.145, 10.087, 27.545], [7.148, 2.029, 27.595], [3.646, 4.836, 27.542], [3.655, 3.855, 19.528], [1.691, 6.46, 20.94], [3.645, 3.574, 24.028], [8.886, 4.883, 25.588], [8.574, 6.629, 22.557], [8.895, 7.604, 25.781], [8.896, 0.882, 27.167], [5.395, 10.131, 25.583], [1.607, 8.807, 15.327], [8.65, 4.468, 17.902], [5.345, 9.96, 23.327], [0.413, 6.069, 23.366], [1.897, 6.13, 27.169], [4.731, 1.423, 19.015], [1.825, 3.534, 21.796], [8.885, 10.131, 25.583], [2.058, 0.901, 15.793], [7.144, 4.838, 27.55], [5.395, 4.882, 25.588], [5.398, 0.881, 27.168], [3.348, 3.785, 14.214], [5.495, 2.692, 23.527], [1.747, 8.9, 21.955], [3.646, 2.026, 27.595], [0.147, 3.467, 26.069], [5.473, 9.985, 19.826], [2.065, 4.822, 23.449], [1.894, 4.878, 25.586], [7.116, 9.079, 23.98], [3.648, 8.716, 26.066], [1.897, 2.352, 25.777], [5.396, 7.603, 25.783], [1.894, 10.127, 25.582], [3.41, 7.659, 21.79], [8.996, 4.975, 23.457], [0.144, 10.086, 27.534], [0.147, 7.278, 27.595], [3.583, 8.866, 23.82], [9.338, 4.003, 21.773], [0.147, 8.715, 26.065], [10.179, 0.179, 20.022], [7.146, 3.472, 26.072], [8.678, 10.399, 23.482], [7.148, 7.28, 27.597], [3.647, 3.467, 26.068], [10.077, 2.757, 19.72], [8.551, 9.211, 19.835], [0.148, 2.027, 27.594], [8.895, 6.133, 27.172], [5.399, 2.354, 25.783], [5.464, 4.225, 16.198], [5.253, 3.209, 18.004], [5.397, 6.132, 27.173], [8.896, 2.355, 25.781], [0.145, 4.837, 27.54], [1.928, 0.94, 21.52], [2.084, 10.408, 23.436], [7.18, 3.739, 23.927], [1.896, 7.601, 25.779], [3.58, 5.912, 17.306], [7.146, 8.721, 26.069], [8.742, 9.268, 21.869], [6.833, 8.214, 19.653], [8.222, 1.559, 14.956], [8.84, 1.483, 22.081], [8.889, 8.658, 12.978], [1.527, 5.645, 15.416], [4.975, 3.26, 21.726], [0.036, 2.391, 21.96], [3.827, 0.947, 23.651], [2.189, 0.018, 13.278], [6.885, 2.05, 17.411], [6.73, 9.624, 15.519], [10.265, 6.884, 13.119], [3.71, 4.898, 15.565], [3.232, 9.546, 19.741], [9.696, 3.725, 12.895], [6.666, 1.03, 23.442], [3.628, 2.229, 20.681], [5.814, 5.257, 18.594], [8.17, 0.251, 16.191], [1.352, 9.796, 19.759], [5.114, 8.876, 17.984], [2.044, 1.606, 19.003], [3.421, 6.156, 22.973], [0.674, 3.143, 15.751], [5.134, 8.771, 21.619], [2.234, 5.913, 19.092], [1.371, 2.218, 17.268], [8.585, 1.981, 11.195], [3.342, 3.114, 17.022], [5.369, 4.296, 12.122], [10.409, 8.908, 23.903], [8.81, 9.409, 17.661], [6.74, 3.216, 19.642], [0.27, 0.905, 23.522], [8.337, 2.541, 18.861], [5.319, 8.326, 14.22], [5.065, 7.163, 15.696], [10.252, 8.132, 20.193], [0.173, 4.831, 14.307], [5.404, 9.203, 12.671], [8.954, 5.072, 15.373], [1.624, 5.309, 12.84], [2.083, 8.078, 12.407], [9.574, 1.625, 17.405], [1.224, 4.5, 18.291], [3.466, 2.831, 11.524], [5.632, 7.054, 18.149]]}, "structure_after_r2SCAN": {"cell_angstrom": [10.5, 10.5, 33.0], "elements": "O Si O O O O O O O O O O O Si Si Si O O Si Si O O O O Si Si O Si Si O Si O Si O O O O Si O Si Si O O O Si O O O O O Si O O O O O O O Si O Si O Si O O Si Si Si Si O O O Hf O O Hf Hf O O O O O O O O O O O O Hf O O O Hf O Hf O O O O O O Hf O Hf O O Hf Hf Hf O O Hf O O O Hf Hf O O O O Hf O Hf Hf O Hf O Hf O Hf O O Hf Hf O O O Hf O O O Hf O O O O U O O U O O O O O U O O O U O U U O O O O O U U O O O O O O O U U O O U O O O O O O O U", "tags": "011001110001000011001101111100011001001110000010100101100001111000110011111211222221112122211112112122211122112122221122112121221122211222111212111111111111111111111111111111111111111111111111", "positions_angstrom": [[9.02, 7.674, 6.284], [8.677, 5.982, 16.841], [4.573, 6.473, 13.199], [6.569, 7.898, 8.894], [5.704, 0.952, 7.936], [3.425, 6.026, 10.866], [4.776, 1.05, 21.236], [2.64, 1.877, 9.451], [7.184, 9.766, 6.346], [5.627, 4.313, 5.718], [6.888, 3.154, 7.603], [0.783, 2.541, 11.212], [9.786, 10.264, 6.244], [10.114, 6.482, 6.622], [3.222, 9.884, 6.564], [6.782, 3.162, 5.975], [9.924, 7.001, 16.931], [7.17, 0.617, 19.456], [4.653, 4.762, 6.984], [9.652, 3.538, 6.259], [5.87, 6.31, 10.69], [0.891, 6.613, 10.663], [3.261, 10.345, 8.116], [5.672, 2.857, 9.947], [4.782, 5.785, 11.748], [2.162, 5.999, 9.852], [2.045, 10.002, 10.508], [1.138, 6.796, 12.238], [9.175, 4.836, 8.881], [6.327, 1.685, 5.484], [5.993, 0.391, 6.412], [7.107, 10.429, 10.156], [1.611, 9.644, 12.018], [0.166, 2.249, 6.117], [3.303, 5.57, 6.559], [9.414, 9.502, 14.958], [5.41, 5.811, 7.95], [2.508, 6.942, 6.976], [7.51, 7.665, 13.672], [5.077, 2.868, 11.459], [7.657, 8.961, 9.594], [2.224, 7.022, 8.569], [3.272, 8.268, 6.484], [9.987, 6.098, 8.214], [8.67, 9.215, 6.775], [1.891, 0.118, 5.943], [8.334, 8.3, 10.934], [4.352, 3.371, 7.82], [5.986, 1.647, 12.038], [10.084, 5.055, 5.812], [0.534, 0.724, 6.646], [9.63, 4.298, 10.322], [1.067, 7.062, 6.265], [10.478, 9.667, 12.075], [3.989, 9.782, 14.774], [8.748, 9.251, 8.396], [8.274, 3.358, 5.403], [9.363, 3.619, 7.842], [5.638, 2.512, 8.409], [0.799, 10.658, 17.418], [7.337, 0.901, 11.458], [1.41, 8.311, 18.262], [9.74, 3.067, 11.344], [4.597, 10.316, 5.844], [0.81, 0.624, 8.276], [6.348, 6.304, 9.15], [2.191, 2.991, 10.499], [2.469, 10.273, 14.719], [2.168, 0.381, 9.166], [7.698, 5.417, 9.145], [7.843, 10.457, 12.677], [1.978, 4.386, 9.657], [0.147, 8.813, 16.623], [7.365, 6.937, 16.989], [3.846, 7.242, 19.709], [1.7, 1.455, 26.985], [10.014, 8.208, 22.211], [-0.039, 4.127, 23.725], [3.449, 7.854, 27.416], [3.449, 10.661, 27.357], [6.948, 10.663, 27.365], [6.95, 2.604, 27.415], [3.449, 5.412, 27.362], [3.562, 4.104, 19.371], [1.666, 6.814, 20.82], [3.459, 4.121, 23.844], [8.689, 5.458, 25.409], [8.334, 7.184, 22.467], [8.698, 8.179, 25.601], [8.698, 1.457, 26.987], [5.198, 10.706, 25.403], [1.551, 9.05, 15.249], [8.6, 4.724, 17.844], [5.156, 10.491, 23.155], [0.219, 6.584, 23.19], [1.699, 6.706, 26.989], [4.575, 1.699, 18.866], [1.718, 3.984, 21.636], [8.688, 10.707, 25.403], [2.296, 1.128, 15.596], [6.947, 5.414, 27.37], [5.198, 5.458, 25.408], [5.2, 1.456, 26.989], [3.274, 3.861, 14.2], [5.312, 3.258, 23.392], [1.547, 9.309, 21.793], [3.449, 2.602, 27.415], [-0.05, 4.042, 25.889], [5.323, 10.301, 19.666], [1.894, 5.351, 23.272], [1.697, 5.454, 25.407], [6.928, 9.648, 23.785], [3.451, 9.292, 25.886], [1.7, 2.927, 25.597], [5.199, 8.179, 25.604], [1.696, 10.702, 25.402], [3.271, 8.133, 21.684], [8.756, 5.5, 23.274], [-0.053, 10.661, 27.355], [-0.05, 7.854, 27.415], [3.39, 9.405, 23.62], [9.143, 4.556, 21.554], [-0.05, 9.291, 25.885], [10.043, 0.44, 19.713], [6.949, 4.047, 25.892], [8.436, 10.99, 23.288], [6.951, 7.855, 27.417], [3.45, 4.043, 25.889], [10.052, 3.04, 19.613], [8.4, 9.491, 19.698], [-0.049, 2.602, 27.414], [8.698, 6.708, 26.992], [5.202, 2.929, 25.603], [5.378, 4.479, 16.095], [5.164, 3.461, 17.918], [5.2, 6.707, 26.993], [8.699, 2.931, 25.601], [-0.052, 5.412, 27.36], [1.725, 1.34, 21.308], [1.832, 10.867, 23.26], [6.987, 4.313, 23.719], [1.699, 8.176, 25.599], [3.438, 6.232, 17.213], [6.949, 9.296, 25.889], [8.58, 9.803, 21.706], [6.667, 8.502, 19.501], [8.1, 1.726, 14.792], [8.63, 2.018, 21.801], [8.909, 8.728, 12.94], [1.348, 5.621, 15.421], [4.785, 3.657, 21.543], [-0.155, 2.947, 21.808], [3.569, 1.485, 23.356], [2.154, 0.142, 13.146], [6.789, 2.323, 17.293], [6.633, 9.823, 15.412], [10.24, 6.927, 13.101], [3.639, 5.102, 15.436], [3.115, 9.856, 19.71], [9.614, 3.723, 12.86], [6.481, 1.594, 23.29], [3.452, 2.534, 20.61], [5.684, 5.563, 18.486], [8.049, 0.492, 16.088], [1.222, 10.084, 19.583], [4.939, 9.156, 17.844], [1.984, 1.819, 18.824], [3.273, 6.692, 22.921], [0.512, 3.043, 15.477], [5.018, 9.175, 21.498], [2.216, 6.211, 19.025], [1.318, 2.234, 17.054], [8.56, 1.974, 11.15], [3.205, 3.438, 16.878], [5.363, 4.302, 12.122], [10.306, 9.504, 23.747], [8.788, 9.647, 17.544], [6.639, 3.513, 19.499], [0.038, 1.467, 23.31], [8.252, 2.808, 18.771], [5.37, 8.396, 14.091], [5.064, 7.316, 15.648], [10.08, 8.437, 20.134], [0.081, 4.823, 14.246], [5.374, 9.137, 12.464], [8.919, 5.304, 15.318], [1.59, 5.354, 12.844], [2.058, 8.12, 12.43], [9.396, 1.918, 17.286], [1.124, 4.953, 18.26], [3.447, 2.863, 11.528], [5.538, 7.345, 17.976]]}, "run_times": ["melt and quench of 2 cells with the learned potential PET-MAD, 64 runs (192 atoms): 3,184 to 7,906 s each on 4 vCPUs (AMD EPYC, Intel Xeon).", "r²SCAN relaxation, 128 runs (192 atoms): 1,016 to 10,690 s each on 16 vCPUs (AMD EPYC, Intel Xeon).", "HSE06 single point, 4 runs (192 atoms): 844 to 1,442 s each on 16 vCPUs (AMD EPYC)."]}